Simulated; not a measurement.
{"formula": "RbMn2Br6", "space_group": "C2/m", "property": "relaxed structure and formation energy", "method": {"name": "r²SCAN+U+rVV10 (U = 1.7 eV on Mn)", "program": "dft", "known_error": "On oxides and halides with a U in our tests, it missed measured formation enthalpies by 0.03 eV per atom and volumes by 2% on average. Its competing phases and elements may have used any of our builds. Put on one zero, their energies agreed within 0.13 meV per atom in nine of ten, but about one magnetic run in fifty ended in another state."}, "notes": ["A learned potential took the relaxation's first steps, and DFT finished it. No distortion of lower symmetry was looked for, except any that an order of spins or orbitals brings, so the crystal may be unstable against one.", "The hull is built from a list of measured and predicted phases of these elements, in the same method. Most of those were relaxed by a learned potential and then loosely by DFT, which in a few left the potential's cell as it was.", "The energies of the metals with a U, and of O₂, F₂ and Cl₂, each have a shift that is fitted to measured formation enthalpies.", "A label such as Br1 counts that element's sites, in the structure's order.", "The formation energy is relative to bcc Rb, Mn's fitted energy and solid Br₂.", "Our list of phases has no other structure of this formula, so none was compared.", "Its gap is called direct or indirect in the zone of the magnetic cell, which is twice as large as the crystal's primitive cell and folds its bands.", "In our tests on five chlorides and bromides, the gap in r²SCAN with a U was up to 1.5 eV too narrow.", "r²SCAN+U+rVV10 can choose the wrong magnetic order, or give one to a crystal that really has none."], "caution": "Some of these results are doubtful; see the notes after them.", "values": {"formation_energy_eV_per_atom": -1.215, "energy_above_hull_meV_per_atom": 91, "band_gap_eV": 0.34, "gap_is_direct": true, "least_direct_gap_eV": 0.34, "density_g_per_cm3": 3.64, "volume_Å3_per_atom": 34.22, "magnetic_order": "antiferromagnetic", "kind_of_order_is_decided_in_this_method": true, "net_moment_μB_per_formula_unit": 0.0, "dimensions_of_bonding": 3, "is_polar": false, "nearest_neighbours_Å": {"Mn–Br": 2.48, "Rb–Br": 3.39}, "neighbours": {"Rb": "6 Br (2 at 3.39 and 4 at 3.40 Å)", "Mn": "6 Br at 2.48 to 2.84 Å [MnBr₆ octahedron, uneven bonds, angles 82 to 101°]", "Br1": "2 Mn at 2.56 and 2.59 Å (98° apart) and 1 Rb at 3.39 Å", "Br2": "3 Mn (1 at 2.56 and 2 at 2.84 Å)", "Br3": "1 Mn at 2.48 Å and 2 Rb at 3.40 Å"}, "shortest_distances_of_other_pairs_Å": {"Mn–Mn": 3.87}, "lowest_mixture_of_other_formulas": [{"formula": "MnBr2", "space_group": "P-3m1", "share_of_atoms": 0.5, "formation_energy_eV_per_atom": -1.26}, {"formula": "RbMnBr3", "space_group": "Pnma", "share_of_atoms": 0.278, "formation_energy_eV_per_atom": -1.585, "structure_is_by_analogy": true}, {"formula": "RbBr3", "space_group": "Pnma", "share_of_atoms": 0.222, "formation_energy_eV_per_atom": -1.063, "structure_is_by_analogy": true}], "energy_above_that_mixture_meV_per_atom": 91}, "structure": {"cell": {"a": 11.942, "b": 5.665, "c": 10.148, "beta": 116.2}, "sites": [["Rb", "2a", 0, 0, 0], ["Mn", "4i", 0.1801, 0, 0.5769], ["Br", "4i", 0.0159, 0, 0.6744], ["Br", "4i", 0.3152, 0, 0.4393], ["Br", "4i", 0.3424, 0, 0.8353]], "relaxed_in": "r²SCAN+U+rVV10 (U = 1.7 eV on Mn)", "before_relaxation": {"source": "a calculated one from the Alexandria database", "space_group": "C2/m", "cell": {"a": 12.293, "b": 5.832, "c": 10.346, "beta": 117.82}, "sites": [["Rb", "2a", 0, 0, 0], ["Mn", "4i", 0.1795, 0, 0.576], ["Br", "4i", 0.0202, 0, 0.6699], ["Br", "4i", 0.3073, 0, 0.4425], ["Br", "4i", 0.3431, 0, 0.8296]]}}, "notes_on_the_results": {"notes": ["Through its 6 Br, Mn shares edges with 3 Mn, and corners with 2 Mn (Mn–Br–Mn 172°). That count leaves out Rb.", "Occupations of the d shells' natural orbitals, out of 1 for each spin, with U = 1.7 eV on Mn: Mn, majority 1.00 × 3, 0.99, 0.88 and minority 0.16, 0.10, 0.04, 0.03 × 2.", "The electrons with a U may settle in several states, and this is the lowest that a search found in this cell."]}, "run_times": {"relaxation_and_ground_state": ["The learned potential PET-OMat, first guess at the structure, which DFT may not use (9 atoms): 9 s on 4 vCPUs (AMD EPYC).", "r²SCAN+U+rVV10 single point, 2 runs (9 atoms, 30 k-points, spin-polarised): 12 to 17 s each on 4 vCPUs (Intel Xeon).", "r²SCAN+U+rVV10 single point, 17 runs (spin-polarised): from 5 s (9 atoms, 96 k-points, light settings) to 2.2 min (18 atoms, 192 k-points) on 16 vCPUs, summing to 5.5 min.", "r²SCAN+U+rVV10 search for the lowest filling of the orbitals, 2 runs (spin-polarised, light settings): 23 s (9 atoms, 12 k-points) and 52 s (18 atoms, 6 k-points) on 4 vCPUs (Intel Xeon).", "r²SCAN+U+rVV10 relaxation, 2 runs (spin-polarised): 22 s (18 atoms, 40 k-points, 5 steps) and 26 s (9 atoms, 120 k-points, 7 steps) on 16 vCPUs (Intel Xeon).", "r²SCAN+U+rVV10 single point with band energies, 2 runs (18 atoms, 192 k-points, spin-polarised): 74 s (bands at 61 k-points) and 1.9 min (bands at 131 k-points) on 16 vCPUs (Intel Xeon).", "Together these used 2.6 vCPU-hours."]}}